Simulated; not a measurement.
{"formula": "CaPtGe2", "space_group": "Immm", "property": "barrier to an atom's migration", "of": {"atom": "Ge", "mechanism": "interstitial", "path": "the easiest"}, "method": {"name": "r²SCAN in a supercell, on paths from nudged elastic bands in the learned potential PET-MAD", "program": "The DFT code, with UPET 0.3.1 and ASE 3.30 for the paths", "known_error": ""}, "notes": ["The barrier is the least energy, above the lowest form of one isolated interstitial, at which the hops that were found join into an endless path. The energy to make the interstitial, its binding to other defects, and zero-point motion are left out.", "The supercell has 128 atoms and repeats every 12.5 Å, with the crystal's lattice held. The interstitial is neutral, since the crystal is a metal.", "The potential's own figures and the hops' lengths come from structures that the learned potential PET-MAD relaxed and DFT didn't. The potential was trained on r²SCAN.", "An element's sites are numbered in the order in which the structure lists them.", "The search follows a limited number of forms and hops, and can miss a lower path.", "Fixed settings of the search for hops, unless a run says otherwise: BFGS relaxes the defect's forms to 0.015 eV/Å or for 150 steps, whichever comes first. Each hop is first relaxed halfway along, in up to 5 of the roomiest ways past the atoms in between. Only hops that may bear on a barrier, and a few more, get a band, by one of those ways. Another way gets one only if its middle lies below that band's top, so a lower way can be missed. A band starts with 5 to 9 images between its ends, and has springs of 1 eV/Å² and the improved tangent. FIRE moves it to 0.3 eV/Å or for 25 steps, and then, with its top image climbing and looser limits for the others, to 0.04 eV/Å or for 80 steps. A band that passes a resting place is split there. A top image that hasn't settled is then moved on its own, by BFGS. A hop is given up if its ends relax to other places, if over 0.12 eV/Å is left on its top image, or if an atom jumps over 2.2 Å between images. In a larger cell BFGS relaxes each form and saddle to 0.01 eV/Å or for 110 steps, with a saddle kept from moving along its unstable mode, or along its band if none is found. It counts as lost there if its fastest atom's distance to one of its 4 nearest neighbours changes by over 0.3 Å. Any band still running 120 minutes into the search is stopped, and so is any relaxation at 180 minutes.", "Fixed settings of the denser bands in PET-MAD: up to 12 hops that still have no saddle, and may decide the easiest path or the barrier that was asked for, get such bands from two starts, and keep the lower. Those have 7 to 35 images between their ends, whatever number the run has set, and springs of 5 eV/Å². FIRE moves them whole for up to 250 steps, and only then do their top images climb, by BFGS. They are given up 220 minutes into the search, and in this potential the search's other two limits on time are 180 minutes longer than usual.", "Fixed settings of DFT's correction of a hop: it takes up to 10 quasi-Newton steps, which start from the potential's force constants and move no atom over 0.2 Å. They end once the next is predicted to change the energy by under 0.02 eV, or 0.06 after the last that is allowed, and that change is added. A saddle whose first forces reach 0.15 eV/Å (rms) is also tested by a step off it, if any step is left.", "The values leave out spin–orbit coupling."], "caution": "Some of these results are doubtful; see the notes after them.", "structure": {"cell": {"a": 4.417, "b": 8.851, "c": 16.109}, "sites": [["Ca", "4g", 0, 0.247, 0], ["Ca", "4i", 0, 0, 0.2028], ["Pt", "8l", 0, 0.2505, 0.3517], ["Ge", "4i", 0, 0, 0.4229], ["Ge", "4j", 0.5, 0, 0.0748], ["Ge", "8l", 0, 0.3511, 0.1974]], "relaxed_in": "r²SCAN", "starting_structure": "a calculated one from the Materials Project"}, "values": {"barrier_eV": 0.6, "path_crosses_the_crystal": "along a", "hops_calculated_in_DFT": [{"between": "form A and form B", "atoms_move_by_Å": [1.25, 1.24], "saddle_above_the_lowest_form_eV": 0.6}], "energy_above_the_lowest_form_eV": {"form A": 0.0, "form B": 0.55}, "neighbours_of_the_atom_that_moves_farthest": {"at_the_limiting_saddle": "6 Ge at 2.63 to 2.96 Å and 2 Ca at 2.79 Å", "nearest_other_atom_there": "Pt at 3.51 Å"}, "by_the_learned_potential_alone": {"barrier_without_size_correction_eV": 0.4, "energies_along_the_limiting_hop_without_size_correction_eV": [0.0, 0.03, 0.19, 0.4, 0.33, 0.25, 0.21], "limiting_hop_bows_by_Å": 0.1}}, "ground_state": {"method": "r²SCAN", "program": "dft", "energy_above_hull_meV_per_atom": 0, "magnetic_order": "none"}, "notes_on_the_results": {"notes": ["As the potential relaxes it in this supercell, without DFT, the interstitial can rest in several forms. Form A is a pair of Ge atoms 2.50 Å apart, in place of one on a site of Ge1. Form B, which is 0.20 eV higher, is at (0.50, 0.00, 0.48), with 6 Ge at 2.55 to 2.96 Å and 2 Ca at 2.78 Å. Form C, which is 0.46 eV higher, is at (0.50, 0.45, 0.50), with 4 Ge at 2.60 to 2.64 Å and 2 Ca at 2.68 to 2.90 Å. Form D, which is 0.73 eV higher, is a pair of Ge atoms 2.45 Å apart, in place of one on a site of Ge2.", "As the potential relaxes it, form B has equivalent places 0.7 Å apart, which the search counts as one. No saddle was sought for the step between them, so if the path needs that step, the barrier may be higher.", "The barrier isn't corrected for the strain between the defect and its periodic copies, which is often worth 0.1 eV. The potential's correction, from a cell of 256 atoms (17.7 Å), wasn't applied, since the potential misses r²SCAN's energy for a form or saddle here by over 0.2 eV. The potential's own barrier is about the same in both cells, at 0.40 and 0.40 eV.", "On the potential's interstitial and saddle, r²SCAN found forces of 0.11 eV/Å (rms). Relaxing them in r²SCAN moved atoms by up to 0.24 Å. That took 2 steps for the interstitial and 2 steps for the saddle.", "Of 40 candidate hops, the potential has a finished band for 27. The search dropped 3 of the 40 beforehand, for lying over about 5 eV halfway or for sliding to another resting place. With no correction for the cell's size, it has the limiting hop's top at 0.40 eV. The lowest hops that this calculation left to the potential are one from form A to form A, in which 3 atoms move together, by 2.34, 1.26 and 1.24 Å, with its top at 0.54 eV; one from form C to form C, of 0.92 Å, at 0.55 eV; one from form C to form D, in which 2 atoms move together, by 1.48 and 1.23 Å, at 0.87 eV. Those with no finished band include one from form B to form D, in which 3 atoms move, by 5.84, 2.39 and 1.24 Å, whose roughly relaxed middle lies at 0.71 eV.", "Joining hops into one network in all three directions takes 2.43 eV with a size correction, by a calculation that rests partly on structures which only the potential PET-OMat relaxed.", "In the supercell the potential has 0.40 eV for the saddle that limits its own easiest path, and on the same structures, with no atom moved, a second potential, PET-OMat, has 0.37 eV.", "The remaining notes are on the crystal's structure and ground state.", "Learned potentials relaxed some other structures of this formula and put them higher, and DFT didn't calculate them, so one may still be lower."]}, "run_times": {"this_property": ["The learned potential PET-MAD, relaxations and nudged elastic bands for an interstitial's hops, then single points of the smaller cell in PET-OMat (129 atoms, at least 27 paths, minima and saddles relaxed again with 257 atoms): 3.3 h on 16 vCPUs (AMD EPYC).", "The learned potential PET-MAD, finite-difference Hessian to precondition DFT's steps, 3 runs (129 atoms): 2.2 to 2.3 min each on 4 vCPUs (AMD EPYC), summing to 6.8 min.", "r²SCAN single point, 9 runs (129 atoms, 32 k-points): 3.3 to 13 min each on 16 vCPUs, summing to 67 min.", "Together these used 71 vCPU-hours."]}}